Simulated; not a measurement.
{"formula": "Sr3Ti2VO9", "space_group": "C2/m", "property": "surface energy and band edges", "of": {"face": "(1 0 0)", "termination": "half a plane of O, with SrTi at 0.80 Å beneath it as cut"}, "method": {"name": "r²SCAN+U (U = 1.4 eV on Ti and 1 eV on V) on a slab, with HSE06 for the band edges that are marked so", "program": "dft", "known_error": "Magnets with a gap are untested, and on ten faces of other crystals ionisation energies were on average 0.8 eV too low in r²SCAN and 0.4 eV off in HSE06, and up to 1.7 and 1.1 too low. No slab in those tests had a U."}, "notes": ["The slab was started in the crystal's magnetic order, and no other was tried at the face.", "The moments are sizes, for each element's outermost atoms, however deep those lie. Each is within a sphere whose radius is about 0.4 of its atom's shortest bond, so a change in that bond at the face changes the value by that alone.", "The cut leaves half of one plane on each side, and a face that ends in a whole plane can have very different values.", "The cut breaks 26.8 Sr–O (2.71 to 2.83 Å) and 10.7 Ti–O (1.97 to 2.02 Å) bonds per nm², for the two new faces together.", "In the slab's middle, the orbitals that have a U started from the crystal's own filling. Near its faces they went on from a thinner slab's, which had started from that too. The free atoms were slightly shaken. The outer ions' other fillings weren't searched, and one may lie lower.", "The slab is bare and stoichiometric. A learned potential (PET-OMat) chose its cut and starting positions, from which r²SCAN+U relaxed it, with its middle held. A reconstruction may have been missed.", "The remaining notes are on the crystal's structure and ground state.", "r²SCAN+U can choose the wrong magnetic order, or give one to a crystal that really has none.", "A U can give moments to a compound with one d electron that really has none, as it does the metal SrVO₃, and VO₂, whose ions really pair.", "With a U, an order of the d orbitals can distort a crystal far more than it really does."], "caution": "Some of these results are doubtful; see the notes after them.", "values": {"surface_energy_J_per_m2": 1.18, "ionisation_energy_eV": 5.46, "electron_affinity_eV": 4.69, "ionisation_energy_hse06_eV": 6.55, "electron_affinity_hse06_eV": 4.41, "gap_at_face_eV": 0.77, "tensile_surface_stress_averaged_over_directions_N_per_m": 0.3, "outer_atoms_move_out_from_slab_middle_A": {"O": 0.34}, "moment_within_spheres_of_topmost_atoms_μB": {"V": 0.71}, "their_moment_within_spheres_in_the_crystal_μB": {"V": 0.75}}, "structure": {"cell": {"a": 9.503, "b": 5.532, "c": 6.745, "beta": 90.78}, "sites": [["Sr", "2a", 0, 0, 0], ["Sr", "4i", 0.3334, 0, 0.334], ["Ti", "4i", 0.3347, 0, 0.8319], ["V", "2c", 0, 0, 0.5], ["O", "2b", 0, 0.5, 0], ["O", "4e", 0.25, 0.25, 0], ["O", "4i", 0.1558, 0, 0.6672], ["O", "8j", 0.089, 0.2518, 0.3361]], "relaxed_in": "r²SCAN+U (U = 1.4 eV on Ti and 1 eV on V)", "starting_structure": "a calculated one from the Alexandria database", "slab": {"atoms": 150, "thickness_A": 23.8, "surface_cell": {"a": 8.72, "b": 8.72, "gamma": 101.3}}}, "ground_state": {"method": "r²SCAN+U", "program": "dft", "energy_above_hull_meV_per_atom": 3, "magnetic_order": "antiferromagnetic"}, "notes_on_the_results": {"notes": ["Relaxing moves O atoms by up to 1.4 Å, so the values are of a face that has rearranged, and may no longer end as it was cut.", "In HSE06 the crystal and the slab may have their open shells in different states, so its band edges are less sure.", "The remaining notes are on the crystal's structure and ground state.", "The crystal's relaxation began in space group P-3m1 with 15 atoms in the primitive cell, and didn't keep that symmetry."]}, "run_times": {"this_property": ["The learned potential PET-OMat, first guess at the structure, which DFT may not use (30 atoms): 10 s on 4 vCPUs (AMD EPYC).", "The learned potential PET-OMat, screening and relaxations of candidate slabs, 4 runs: from 1.8 min (at most 96 atoms, 1 face) to 5.0 min (at most 200 atoms, 5 faces) on 16 vCPUs (AMD EPYC), summing to 13 min.", "r²SCAN+U relaxation in a fixed cell, 12 runs (spin-polarised): from 2.2 min (30 atoms, 90 k-points, 6 steps) to 26 min (150 atoms, 9 k-points, cell with vacuum, 8 steps) on 16 vCPUs, summing to 2.7 h.", "r²SCAN+U single point, 17 runs (spin-polarised): from 17 s (30 atoms, 90 k-points) to 20 min (150 atoms, 16 k-points, cell with vacuum) on 16 vCPUs, summing to 2.1 h.", "r²SCAN+U single point with band energies, 5 runs (spin-polarised): from 16 s (30 atoms, 24 k-points, bands at 1 k-point) to 30 min (150 atoms, 16 k-points, bands at 20 k-points, cell with vacuum) on 16 vCPUs, summing to 75 min.", "HSE06 single point with band energies (30 atoms, 24 k-points, bands at 6 k-points, spin-polarised): 1.9 min on 16 vCPUs (Intel Xeon).", "HSE06 single point, 3 runs (90 atoms, 4 k-points, spin-polarised, cell with vacuum): 1.7 to 1.9 h each on 32 vCPUs (Intel Xeon), summing to 5.4 h.", "Together these used 272 vCPU-hours.", "These runs were for 4 cuts of its faces together."]}}